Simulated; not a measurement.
{"formula": "Cs2Cu3PdF12", "space_group": "R-3m", "property": "relaxed structure and formation energy", "method": {"name": "r²SCAN", "program": "dft", "known_error": "On oxides and halides in our tests, it missed measured formation enthalpies by 0.07 eV per atom and volumes by 1% on average. Its competing phases and elements may have used any of our builds. Put on one zero, their energies agreed within 0.13 meV per atom in nine of ten, but about one magnetic run in fifty ended in another state."}, "notes": ["A learned potential took the relaxation's first steps, and DFT finished it. No distortion of lower symmetry was looked for, except any that an order of spins or orbitals brings, so the crystal may be unstable against one.", "The hull is built from a list of measured and predicted phases of these elements, in the same method. Most of those were relaxed by a learned potential and then loosely by DFT, which in a few left the potential's cell as it was.", "In our tests the cohesive energies of 22 transition metals missed by 0.4 eV per atom on average, and a compound carries its elements' errors in proportion.", "A label such as F1 counts that element's sites, in the structure's order.", "The formation energy is relative to bcc Cs, fcc Cu, fcc Pd (ferromagnetic in r²SCAN, unlike the real metal; the moments lower that metal by about 10 meV per Pd atom) and F₂ molecules.", "Our list of phases has no other structure of this formula, so none was compared.", "r²SCAN can choose the wrong magnetic order, or give one to a crystal that really has none."], "caution": "Some of these results are doubtful; see the notes after them.", "structure": {"cell": {"a": 7.083, "c": 19.633}, "sites": [["Cs", "6c", 0, 0, 0.3866], ["Cu", "9d", 0.5, 0, 0.5], ["Pd", "3a", 0, 0, 0], ["F", "18h", 0.1299, 0.8701, 0.1856], ["F", "18h", 0.1305, 0.8695, 0.9444]], "relaxed_in": "r²SCAN", "before_relaxation": {"source": "a calculated one from the Alexandria database", "space_group": "R-3m", "cell": {"a": 7.187, "c": 19.852}, "sites": [["Cs", "6c", 0, 0, 0.3846], ["Cu", "9d", 0.5, 0, 0.5], ["Pd", "3a", 0, 0, 0], ["F", "18h", 0.1314, 0.8686, 0.1861], ["F", "18h", 0.1314, 0.8686, 0.9439]]}}, "values": {"formation_energy_eV_per_atom": -2.106, "energy_above_hull_meV_per_atom": 0, "cohesive_energy_eV_per_atom": 3.64, "band_gap_eV": 1.03, "gap_is_direct": false, "least_direct_gap_eV": 1.09, "density_g_per_cm3": 4.62, "volume_Å3_per_atom": 15.8, "magnetic_order": "ferrimagnetic", "kind_of_order_is_decided_in_this_method": false, "net_moment_μB_per_formula_unit": 1.0, "dimensions_of_bonding": 3, "is_polar": false, "nearest_neighbours_Å": {"Cu–F": 1.9, "Pd–F": 1.94, "Cs–F": 3.11}, "neighbours": {"Cs": "15 F at 3.11 to 3.60 Å [3 more F at 4.26 Å]", "Cu": "6 F (4 at 1.90 and 2 at 2.22 Å) [CuF₆ octahedron, uneven bonds, angles 87 to 93°]", "Pd": "6 F at 1.94 Å [PdF₆ octahedron]", "F1": "2 Cu at 1.90 Å (138° apart) and 2 Cs at 3.11 and 3.60 Å", "F2": "1 Pd at 1.94 Å, 1 Cu at 2.22 Å (Pd–F–Cu 136°) and 3 Cs (1 at 3.28 and 2 at 3.57 Å)"}, "shortest_distances_of_other_pairs_Å": {"Cu–Cu": 3.54, "Cu–Pd": 3.86}, "lowest_mixture_of_other_formulas": [{"formula": "CuF2", "space_group": "P2_1/c", "share_of_atoms": 0.5, "formation_energy_eV_per_atom": -1.833, "structure_is_from": "the Materials Project"}, {"formula": "Cs2PdF6", "space_group": "Fm-3m", "share_of_atoms": 0.5, "formation_energy_eV_per_atom": -2.358, "structure_is_from": "the Materials Project"}], "energy_above_that_mixture_meV_per_atom": -11}, "notes_on_the_results": {"notes": ["Through its 6 F, Cu shares corners with 4 Cu (Cu–F–Cu 138°) and 2 Pd. Through its 6 F, Pd shares corners with 6 Cu. That count leaves out Cs.", "The relaxed crystal is itself among the listed phases, one from Alexandria.", "The magnetic order is undecided, since the lowest states are too close to rank with confidence.", "The gap depends on the order: in r²SCAN and on the same k-points, another state, with opposed spins and no net moment, has a gap that is 0.17 eV wider.", "In its magnetic order, a distortion shifts atoms by up to 0.02 Å, which is averaged out in the structure that is given.", "The band gap is indirect, from the zone-boundary point k = (0, 0, 1.5) to Γ. Both edges of the gap belong to the minority spin. The least direct gap within one spin lies at a point near k = (0, 0.14, 1.2). Here k is in the reciprocal axes of the conventional cell.", "Without a U, the gap in r²SCAN of a compound with moments on an open d shell can be several times too narrow."]}, "run_times": {"relaxation_and_ground_state": ["The learned potential PET-MAD, first guess at the structure, which DFT may not use (18 atoms): 19 s on 4 vCPUs (AMD EPYC).", "r²SCAN single point, 5 runs (18 atoms): from 9 s (50 k-points, light settings) to 17 s (4×4×4 k-mesh, spin-polarised, light settings) on 4 vCPUs (Intel Xeon), summing to 70 s.", "r²SCAN single point, 8 runs (spin-polarised): from 7 s (36 atoms, 25 k-points, light settings) to 1.9 min (36 atoms, 100 k-points) on 16 vCPUs, summing to 3.7 min.", "r²SCAN relaxation, 3 runs (spin-polarised): from 16 s (18 atoms, 4×4×4 k-mesh, 7 steps) to 36 s (36 atoms, 18 k-points, 6 steps) on 16 vCPUs (Intel Xeon), summing to 69 s.", "r²SCAN single point with band energies, 3 runs (18 atoms, 200 k-points, spin-polarised): from 22 s (bands at 15 k-points) to 39 s (bands at 78 k-points) on 16 vCPUs (Intel Xeon), summing to 91 s.", "Together these used 1.8 vCPU-hours."]}}